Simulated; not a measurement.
{"formula": "GeAs", "space_group": "C2/m", "property": "band gap", "method": {"name": "HSE06, without phonons or spin–orbit coupling, but for the values that name the coupling", "program": "dft"}, "notes": ["Coordinates of k are in the reciprocal axes of the conventional cell."], "values": {"band_gap_eV": 0.95, "gap_type": "direct", "valence_top_at": "zone-boundary point k = (1, 0, −0.5)", "conduction_bottom_at": "zone-boundary point k = (1, 0, −0.5)", "least_direct_gap_eV": 0.95, "band_gap_with_spin_orbit_eV": 0.94}, "measured": ["Measured: band gap 0.8 eV (monoclinic layered, single crystal, 77 K, scanning tunnelling spectroscopy)."], "structure": {"cell": {"a": 15.96, "b": 3.784, "c": 9.614, "beta": 102.83}, "sites": [["Ge", "4i", 0.0678, 0, 0.0902], ["Ge", "4i", 0.2576, 0, 0.7117], ["Ge", "4i", 0.3713, 0, 0.578], ["As", "4i", 0.034, 0, 0.3303], ["As", "4i", 0.3426, 0, 0.317], ["As", "4i", 0.3433, 0, 0.9561]], "relaxed_in": "r²SCAN+rVV10", "starting_structure": "a calculated one from the Materials Project"}, "ground_state": {"method": "r²SCAN+rVV10", "program": "dft", "energy_above_hull_meV_per_atom": 0, "band_gap_eV": 0.64, "magnetic_order": "none"}, "notes_on_the_results": {"notes": ["The gap with spin–orbit coupling is HSE06's, less the 0.01 eV that the coupling takes from the gap in r²SCAN on this structure."], "on_the_method": {"known_error": "In our tests on 27 semiconductors to which it gave under 1 eV, HSE06 missed the measured gap by 0.2 eV on average."}}, "run_times": {"this_property": ["HSE06 single point with band energies (12 atoms, 60 k-points, bands at 6 k-points): 2.8 min on 16 vCPUs (AMD EPYC).", "r²SCAN single point, 2 runs (12 atoms): 5 s (36 k-points) and 12 s (144 k-points) on 4 vCPUs (AMD EPYC).", "r²SCAN single point with band energies (12 atoms, 96 k-points, bands at 158 k-points): 11 s on 16 vCPUs (AMD EPYC).", "r²SCAN single point with band energies, 2 runs (12 atoms, 96 k-points): 13 s (bands at 17 k-points) and 14 s (bands at 26 k-points) on 4 vCPUs (AMD EPYC).", "r²SCAN+SOC single point with band energies (12 atoms, 60 k-points, with a search for the band edges): 11 min on 16 vCPUs (Intel Xeon).", "Together these used 3.9 vCPU-hours.", "Of these, the runs added for a study of the band edges with spin–orbit coupling used 3.1 vCPU-hours."]}}